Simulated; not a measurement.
{"material": "amorphous HfTiO₄ on InAs", "family": "amorphous insulators on silicon, germanium and other cubic channels", "design": {"channel": "InAs", "host": "Ti", "guest": "Hf", "share": 0.5, "nitrogen": 0}, "what": "band alignment of amorphous HfTiO₄ and InAs(001), as the mean of 10 stacks", "method": "A stack is periodic, with two abrupt interfaces on InAs(001), and has no native oxide, interlayer, hydrogen or fixed charge. Both of the channel's faces end in In. The insulator has just enough extra anions to take the electrons of the faces' cut bonds. The insulator was melted and quenched between the faces by the learned potential PET-MAD, with every mass set to 25 u, under restraints that keep the channel whole, its back bonds free of anions, the anions apart and the film unpolarised. Then r²SCAN relaxed it for up to about eight steps at one k-point, with the channel's inner planes held, and lined up the two sides by the potentials at their atoms. The insulator's edges are medians over 6 cells of the glass alone, which PET-MAD quenched and r²SCAN relaxed. They are from PBE0 with 1/ε∞ of exact exchange, in one snapshot of PET-MAD's zero-point and 300 K vibrations. The channel's edges are HSE06's at r²SCAN's lattice, with the valence edge raised as spin–orbit coupling raises r²SCAN's. The code is our DFT code, but for the channel's lattice and spin–orbit shift and the glass's ε∞, which are VASP's. The optical permittivity is from r²SCAN in VASP.", "check_against_measurements": {"summary": "This method failed its check, against internal photoemission from one group on 12 channels and photoemission from seven groups on silicon. Between channels, a change in the insulator's conduction edge over the channel's valence edge was 0.68 eV off (root mean square), where 0.5 was allowed and predicting no change gives 0.70. A change of insulator was 0.69 eV off for electrons, against 0.64, and 0.87 for holes, against 0.92. Without silica, both were about twice as far off as predicting no change. Against internal photoemission, the conduction edges of insulators other than silica lay 0.5 eV too low on silicon, on average, and 0.5 eV too high on germanium. Barriers for holes were 0.7 eV too high on average, and Al₂O₃'s and HfO₂'s on silicon 0.9 to 2.3 eV too high. Nine of the alloy channels weren't compared, SiGe among them. The channel's gap, which the barrier for electrons subtracts, is unchecked, as are the density, the permittivity and the bonds.", "properties": {}}, "caveats": ["The potential feels no long-range field, and it sets where the ions near the interface end up, and so the interface's dipole. Melting eight pairs again in r²SCAN moved their mean barriers by up to 0.7 eV, and the standard errors leave that out.", "A stack has a gap if r²SCAN gives it over 0.3 eV at its one k-point. The others are averaged in, and the mean is unsound if they are the majority.", "By our own rule, a cell is partly crystallised if its cations' strongest Bragg peak is over half a perfect crystal's. Glassy ones have 0.15 to 0.4 of it, and some lie between.", "The hybrid's gaps of these glasses can miss those of real films by about 2 eV either way. Silica's is 9.9 eV against a measured 8.9 (Afanas'ev and Stesmans, 2000)."], "percent_of_stacks_with_a_gap": 100.0, "channel_gap_ev": 0.236, "values": {"electron_barrier_ev": 2.378, "hole_barrier_ev": 2.516, "insulator_gap_ev": 5.13, "density_g_cm3": 6.182, "optical_permittivity": 4.397}, "standard_errors_of_sampling": {"electron_barrier_ev": 0.069, "hole_barrier_ev": 0.066, "insulator_gap_ev": 0.024, "density_g_cm3": 0.017, "optical_permittivity": 0.025}, "standard_deviation_between_stacks_ev": 0.2, "with_the_glass_edges_from": {"r2scan": {"electron_barrier_ev": 1.588, "hole_barrier_ev": 1.669}, "hse06": {"electron_barrier_ev": 2.106, "hole_barrier_ev": 2.345}, "dielectric_dependent_pbe0_at_rest": {"electron_barrier_ev": 2.394, "hole_barrier_ev": 2.628}}, "partly_crystallised_but_counted_with_the_rest": {"stacks": "0 of 10", "cells_of_the_glass": "0 of 6"}, "definitions": "The barrier for holes is the channel's valence edge less the insulator's, and that for electrons is the insulator's conduction edge less the channel's. By our own rule, the glass's valence edge passes over one filled level for every 20 anions, which in oxides usually puts it 0.2 to 0.7 eV under the highest, and with nitrogen can put it further. Its conduction edge passes over up to as many empty levels that are spread over fewer than ten atoms.", "run_times": ["r²SCAN and HSE06 on the channel's crystal in our DFT code (8 atoms): 52 s on 16 vCPUs (AMD EPYC).", "melt, quench and vibrations of the glass with PET-MAD, 6 runs (102 atoms): 2,140 to 2,190 s each on 4 vCPUs (AMD EPYC).", "r²SCAN relaxation of the glass in our DFT code, 6 runs (102 atoms): 198 to 529 s each on 16 vCPUs (AMD EPYC, Intel Xeon).", "levels of the glass in our DFT code, once with HSE06 and twice with dielectric-dependent PBE0, 6 runs (102 atoms): 435 to 1,007 s each on 16 vCPUs (AMD EPYC, Intel Xeon).", "melt and quench of the insulator on the channel with PET-MAD, 10 runs (250 atoms): 838 to 1,617 s each on 16 vCPUs (AMD EPYC, Intel Xeon).", "r²SCAN relaxation of the stack in our DFT code, 10 runs (250 atoms): 435 to 1,362 s each on 16 vCPUs (AMD EPYC, Intel Xeon)."]}